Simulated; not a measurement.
{"material": "Pa-3 CuS₂(100) on P4/mmm TiAl(110)", "family": "joints between two conductors", "design": {"substrate": "TiAl", "film": "CuS2", "fit": 1}, "method": "One abrupt interface between two stoichiometric slabs in vacuum, at 0 K, with the film strained to the substrate. Indices are on the axes of each space group's standard setting. Each crystal was relaxed beforehand in r²SCAN+rVV10 in VASP. The learned potential PET-MAD ranked its faces and endings, and with D3 chose the arrangement, and but for magnetic metals and some other magnets set the film's thinning and inner displacements and each slab's far face, which DFT holds as they are. r²SCAN+rVV10 in our DFT code (PAW, 480 eV, dipole correction) relaxed up to 6 Å on each side of the interface, and the same atoms of each slab alone, for up to three pairs of endings. The values are those of the pair with the highest work of separation less the cost of its two cuts, which is the potential's less what the bare slabs gain in DFT.", "check_against_measurements": {"summary": "The works were compared with published values for 30 pairs. The 6 pairs of solid elements, whose values rest on estimated surface energies, were 0.27 J/m² off (root mean square), but the 24 of a metal on a carbide, nitride or boride, mostly measured as liquid drops and then raised by 28% (the median by which the solid metals' calculated surface energies exceed their liquids' measured surface tensions), were 1.3 J/m² too high on average, and their differences hardly beat predicting none (1.15 against 1.26 J/m²). The work functions of 41 faces, nearly all of elements, were 0.31 eV off, and 0.11 eV too low on average. Works between other compounds, and the distance, are unchecked. About a fifth of the library was added after this comparison: most of its magnets, ordered alloys and semimetals, every crystal of over 24 atoms, and those with Pr, Nd or a noble gas.", "properties": {"work of separation": {"bar": "missed, with an error in a change of 1.18 J/m², against a bar of 0.45 and 1.44 for predicting no change", "least_change_taken_as_resolved": "1.45 J/m²"}, "contact potential": {"bar": "missed, with an error in a change of 0.41 eV, against a bar of 0.30 and 0.82 for predicting no change", "least_change_taken_as_resolved": "0.45 eV"}}}, "warnings": ["Nothing tests how far the two crystals would react in time, or whether this interface could be grown. Other faces, endings or oxygen contents can give very different values."], "caution": "Some of these results are doubtful; see the notes after them.", "substrate": {"formula": "TiAl", "space_group": "P4/mmm", "lattice_lengths_A": [2.806, 2.806, 4.061], "face": "(110)", "cells_in_the_ending": 1, "outer_planes_before_relaxing": "TiAl, TiAl at 2.0 Å", "on_the_relaxed_bare_face": "each element's outermost atom lies at a depth of 0.0 Å for Al and 0.0 Å for Ti", "bare_work_function_eV": 4.22}, "film": {"formula": "CuS2", "space_group": "Pa-3", "lattice_lengths_A": [5.761, 5.761, 5.761], "face": "(100)", "cells_in_the_ending": 1, "outer_planes_before_relaxing": "S₂, Cu₂ at 0.6 Å, S₂ at 1.2 Å, S₂ at 2.9 Å", "on_the_relaxed_bare_face": "each element's outermost atom lies at a depth of 0.0 Å for S and 0.8 Å for Cu", "note": "The lattice lengths are the unstrained crystal's, and the bare levels the strained film's.", "bare_work_function_eV": 5.24}, "fit": "1 cell of CuS₂(100) on 2 of TiAl(110), with [001] along [1-1-1], in 32.2 Å² and 48 atoms; the film is strained by −0.3% and −2.6% in the plane and +2.3% along its normal", "values": {"work_of_separation_J_per_m2": 3.61, "shortest_distance_across_A": 2.24, "contact_potential_eV": 1.03}, "standard_errors": {}, "definitions": {"work_of_separation_J_per_m2": "The energy to part the interface into two relaxed slabs, with the film still strained.", "shortest_distance_across_A": "The shortest distance between an atom of the substrate and one of the film.", "contact_potential_eV": "The film's work function less the substrate's, on the bare faces that join."}, "search": ["the learned potential PET-MAD, with D3's dispersion, relaxed 32 placings, and has a work of separation of 3.64 J/m² for this one", "TiAl ends, before relaxing and in one cell of its face, in TiAl, TiAl at 2.0 Å", "CuS₂ ends, before relaxing and in one cell of its face, in S₂, Cu₂ at 0.6 Å, S₂ at 1.2 Å, S₂ at 2.9 Å", "TiAl's (110) is (100) on the fcc-like axes that are often used for it"], "other_endings": [], "bonding": "shortest distance across 2.24 Å (S–Ti, the film's atom first); contacts within 1.17 times their covalent radii and 0.7 Å of both atoms' shortest: S–Ti 18.6 per nm² at 2.24–2.37 Å, S–Al 12.4 per nm² at 2.42–2.56 Å, Cu–Ti 3.1 per nm² at 2.66 Å", "structure": {"cell_A": [[3.969, 4.061, 0.0], [-3.969, 4.061, 0.0], [0.0, 0.0, 35.84]], "symbols": "Ti Al Ti Al Ti Al Ti Al Ti Al Ti Al Ti Al Ti Al Ti Al Ti Al Ti Al Ti Al S S Cu Cu S S S S Cu Cu S S S S Cu Cu S S S S Cu Cu S S", "substrate_atoms": 24, "positions_from_the_learned_potential_A": [[-1.99, 4.06, 6.71], [-0.0, 6.09, 6.71], [0.0, 8.12, 8.68], [-1.98, 6.09, 8.64], [-1.98, 4.06, 10.65], [-0.0, 2.03, 10.65], [3.95, 4.08, 12.58], [1.99, 2.04, 12.64], [-2.0, 4.08, 14.57], [0.01, 2.04, 14.63], [3.8, 4.23, 16.92], [-1.76, 5.97, 16.48], [1.98, 4.06, 6.71], [-0.0, 2.03, 6.71], [0.0, 4.06, 8.68], [1.98, 6.09, 8.64], [1.98, 4.06, 10.65], [-0.0, 6.09, 10.65], [0.02, 4.05, 12.61], [-1.98, 2.03, 12.64], [1.98, 4.06, 14.7], [0.02, 6.12, 14.52], [0.58, 3.87, 18.01], [-2.05, 2.18, 16.45], [-1.63, 2.49, 29.11], [1.5, 3.35, 29.13], [3.37, 4.56, 28.32], [-0.46, 4.41, 28.32], [0.62, 6.52, 28.02], [1.47, 1.62, 28.05], [-0.57, 3.59, 26.11], [2.56, 4.44, 26.11], [1.43, 2.4, 25.6], [1.4, 6.49, 25.59], [-0.56, 5.28, 24.97], [0.26, 0.39, 24.98], [-1.73, 2.4, 23.1], [1.41, 3.26, 23.19], [3.4, 4.42, 22.77], [-0.59, 4.44, 22.61], [0.54, 6.43, 21.93], [1.37, 1.52, 22.08], [-0.85, 3.71, 19.83], [2.48, 4.25, 19.26], [1.12, 2.66, 20.25], [1.55, 6.18, 19.94], [0.23, 6.25, 18.0], [1.05, 1.48, 18.34]], "relaxed_positions_A": [[-1.99, 4.06, 6.71], [-0.0, 6.09, 6.71], [0.0, 8.12, 8.68], [-1.98, 6.09, 8.64], [-1.98, 4.06, 10.65], [-0.0, 2.03, 10.65], [3.98, 4.05, 12.58], [2.0, 2.03, 12.64], [-1.99, 4.04, 14.63], [0.03, 2.02, 14.56], [4.03, 4.03, 16.62], [-1.92, 6.06, 16.6], [1.98, 4.06, 6.71], [-0.0, 2.03, 6.71], [0.0, 4.06, 8.68], [1.98, 6.09, 8.64], [1.98, 4.06, 10.65], [-0.0, 6.09, 10.65], [0.02, 4.06, 12.63], [-1.97, 2.02, 12.64], [2.05, 4.05, 14.64], [0.03, 6.08, 14.56], [0.23, 4.02, 18.82], [-1.89, 2.04, 16.61], [-2.19, 2.53, 29.73], [0.95, 3.39, 29.75], [2.82, 4.6, 28.94], [-1.01, 4.45, 28.94], [0.07, 6.56, 28.64], [0.92, 1.66, 28.67], [-1.12, 3.63, 26.73], [2.01, 4.48, 26.73], [0.88, 2.43, 26.22], [0.84, 6.53, 26.21], [-1.11, 5.32, 25.59], [-0.29, 0.43, 25.6], [-2.29, 2.45, 23.76], [0.88, 3.31, 23.69], [2.92, 4.46, 23.36], [-1.18, 4.52, 23.36], [0.02, 6.49, 22.54], [0.81, 1.53, 22.58], [-1.51, 3.88, 20.22], [2.07, 4.1, 20.1], [0.34, 3.6, 21.44], [1.23, 6.11, 20.63], [0.12, 6.27, 18.13], [0.17, 1.78, 18.11]], "largest_force_eV_per_A": 0.04}, "notes_on_the_results": {"warnings": ["The joined cell has rearranged, moving an atom of Ti in TiAl by 2.3 Å and an atom of S in CuS₂ by 2.2 Å, and another search could end elsewhere.", "The crystals have begun to react or mix, and the values include that. These atoms have lost at least half of their shortest bonds to their own crystal, and are bonded to the other: 1 Ti of TiAl (from Al to S) and 4 S of CuS₂ (from S to Ti).", "In the joined cell, through much of the slab of CuS₂, some distances between neighbours have changed by about 0.8 Å beyond any strain, so it may no longer have the structure that is named."]}, "run_times": ["structure search with the learned potential PET-MAD and D3 (48 atoms): 171 s on 16 vCPUs (AMD EPYC).", "r²SCAN+rVV10 relaxation of a slab in our DFT code, 3 runs (24 to 48 atoms): 23 to 330 s each on 16 vCPUs (AMD EPYC).", "r²SCAN+rVV10 single point of a slab in our DFT code, 3 runs (24 to 48 atoms): 16 to 57 s each on 16 vCPUs (AMD EPYC)."]}